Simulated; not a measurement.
{"formula": "RbCuZrS3", "space_group": "Cmcm", "property": "relaxed structure and ground state", "method": {"name": "vdW-DF3-opt2", "program": "VASP 6.6.1", "in_general": "The crystal is relaxed with density functional theory in VASP, a plane-wave PAW code, using vdW-DF3-opt2, a nonlocal van der Waals functional, with spin. DFT starts from a learned potential's guess (PET-MAD or PET-OMat) where that lies near the starting structure, and from the starting structure too where the guess goes far. A few collinear magnetic orders are tried wherever a moment survives, and the relaxation keeps the starting symmetry unless such an order lowers it. All this is at 0 K, for perfectly ordered crystals, without zero-point energy, spin–orbit coupling or a Hubbard U. VASP gives the energies, forces and stresses, and our own optimiser moves the atoms and the cell, with the stress corrected for the finite cutoff."}, "structure": {"cell": {"a": 3.744, "b": 14.487, "c": 9.766}, "sites": [["Rb", "4c", 0, 0.2565, 0.25], ["Cu", "4c", 0, 0.5354, 0.25], ["Zr", "4a", 0, 0, 0], ["S", "4c", 0, 0.9395, 0.25], ["S", "8f", 0, 0.381, 0.5512]], "relaxed_in": "vdW-DF3-opt2", "starting_structure": "a calculated one from the Alexandria database", "before_relaxation": {"space_group": "Cmcm", "cell": {"a": 3.785, "b": 14.941, "c": 9.861}, "sites": [["Rb", "4c", 0, 0.2562, 0.25], ["Cu", "4c", 0, 0.5328, 0.25], ["Zr", "4a", 0, 0, 0], ["S", "4c", 0, 0.94, 0.25], ["S", "8f", 0, 0.385, 0.5535]]}}, "values": {"volume_Å3_per_atom": 22.07, "density_g_per_cm3": 4.22, "formation_energy_eV_per_atom": -1.376, "band_gap_eV": 0.6, "least_direct_gap_eV": 0.6, "magnetic_order": "none"}, "notes_on_the_results": {"notes": ["Relaxed RbCuZrS₃: space group Cmcm, 12 atoms in the primitive cell, 22.07 Å³ per atom, 4.22 g/cm³", "Neighbours: Rb has 8 S (2 at 3.25, 4 at 3.35 and 2 at 3.45 Å). Cu has 4 S (2 at 2.29 and 2 at 2.33 Å) and 4 Zr at 3.12 Å [CuS₄ tetrahedron, angles 107 to 116°]. Zr has 6 S at 2.59 Å and 4 Cu at 3.12 Å [ZrS₆ octahedron]. S1 has 2 Cu at 2.33 Å (107° apart), 2 Zr at 2.59 Å and 2 Rb at 3.25 Å. S2 has 1 Cu at 2.29 Å, 2 Zr at 2.59 Å and 3 Rb (2 at 3.35 and 1 at 3.45 Å). The shortest Rb–Cu distance is 3.71 Å, Rb–Rb 3.74 Å, Cu–Cu 3.74 Å and Zr–Zr 3.74 Å.", "Formation energy: −1.376 eV per atom, from bcc Rb (space group Im-3m), fcc Cu (space group Fm-3m), hcp Zr (space group P6_3/mmc) and orthorhombic S₈ (space group Fddd).", "Magnetism: no moments survive from a start with parallel spins.", "Band gap (vdW-DF3-opt2): 0.60 eV, direct, at Γ."]}, "run_times": {"this_calculation": ["The learned potential PET-MAD, first guess at the structure, which DFT may not use (12 atoms): 14 s on 4 vCPUs (Intel Xeon).", "VASP, vdW-DF3-opt2 single point, 2 runs (12 atoms): 79 s (20 k-points, spin-polarised, light settings) and 1.8 min (80 k-points) on 16 vCPUs (AMD EPYC).", "The learned potential PET-OMat, finite-difference Hessian to precondition DFT's relaxation (12 atoms): 8 s on 4 vCPUs (AMD EPYC).", "VASP, vdW-DF3-opt2 relaxation (12 atoms, 48 k-points, 4 steps): 5.2 min on 16 vCPUs (AMD EPYC).", "VASP, vdW-DF3-opt2 single point with band energies (12 atoms, 80 k-points, bands at 122 k-points): 3.7 min on 16 vCPUs (AMD EPYC).", "Together these used 3.2 vCPU-hours."]}}